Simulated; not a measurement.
{"formula": "Ba2CaPd3Sb4", "space_group": "P-4m2", "property": "orbital make-up of the electronic states", "method": {"name": "r²SCAN+rVV10, with Löwdin's projections of the states", "program": "our DFT code", "known_error": "In our tests on 61 crystals, our DFT code and VASP agreed within 0.05 eV on a centre and 1 point on a share nine times in ten, but another choice of orbitals often changes a share by 10 to 60% of itself, and typically moves a centre by 0.1 eV, or by 0.3 for an early metal's d and 0.7 for a metal's p."}, "notes": ["Our DFT code projects the states on free atoms' orbitals, made orthogonal by Löwdin's method, and our own script averages over energy, so counts and shares are approximate.", "A shell's centre is the mean energy of the middle 80% of its filled states, over all its element's atoms, and its marks are the means around their 10% and 90% points. Its count includes its share of the bonds, so a formally empty shell has one too.", "Energies are from the Fermi level, and states are counted down to −12 eV, or −17 for Ba 5p, Sb 5s and Sb 5p. A shell may have gaps between its marks, so its centre is a mean and needn't be a level. Weight in a distant band can pull a mark far out, and the centre too.", "Densities of states are of both spins, and are converged to about 5%, except beside narrow peaks and in dips. Those at the Fermi level are averaged over about 0.1 eV, so beside a steep edge they take in its tail.", "The rest of the states lies in shells that aren't named, such as most elements' outer s, or in no orbital, as between the atoms. Most metals' empty p shells aren't projected on, so their neighbours' counts and shares take in part of that weight.", "The empty d shells of Ba and Ca are projected on for the shares, and not for the counts.", "The d shells of Ba and Ca are wide enough to take in part of the neighbours' states, so their weight at the Fermi level can be too high.", "These states are calculated without spin–orbit coupling, which would split Ba 5p and Sb 5p."], "structure": {"cell": {"a": 4.758, "c": 11.652}, "sites": [["Ba", "2g", 0, 0.5, 0.2645], ["Ca", "1a", 0, 0, 0], ["Pd", "1b", 0.5, 0.5, 0], ["Pd", "2g", 0, 0.5, 0.6114], ["Sb", "1c", 0.5, 0.5, 0.5], ["Sb", "1d", 0, 0, 0.5], ["Sb", "2g", 0, 0.5, 0.8455]], "relaxed_in": "r²SCAN+rVV10", "starting_structure": "a calculated one from the Alexandria database"}, "values": {"filled_shells": {"Ba 5p": {"electrons_per_atom": 6.0, "centre_eV": -13.48, "lower_mark_eV": -13.6, "upper_mark_eV": -12.8}, "Pd 4d": {"electrons_per_atom": 9.4, "centre_eV": -2.91, "lower_mark_eV": -4.4, "upper_mark_eV": -1.3}, "Sb 5s": {"electrons_per_atom": 1.7, "centre_eV": -9.2, "lower_mark_eV": -10.8, "upper_mark_eV": -4.7}, "Sb 5p": {"electrons_per_atom": 4.0, "centre_eV": -2.51, "lower_mark_eV": -5.3, "upper_mark_eV": -0.6}}, "states_at_the_fermi_level_per_eV_per_atom": 0.42, "mean_states_per_eV_per_atom_in_ranges_from_the_fermi_level": {"−1.5 to 0 eV": 0.7, "−0.3 to 0 eV": 0.4, "0 to 0.3 eV": 0.42, "0 to 1.5 eV": 0.25}, "shares_at_the_fermi_level_percent": {"Sb 5p": 48, "Pd 4d": 26, "Ba 5d": 11, "Ca 3d": 7, "Sb 5s": 2, "the rest": 5}, "states_at_the_fermi_level_per_eV_per_atom_of_its_element": {"Ba 5d": 0.24, "Ca 3d": 0.31, "Pd 4d": 0.37, "Sb 5s": 0.025, "Sb 5p": 0.5}}, "ground_state": {"method": "r²SCAN+rVV10", "program": "our DFT code", "energy_above_hull_meV_per_atom": 67, "magnetic_order": "none"}, "notes_on_the_results": {"notes": ["Within 1.5 eV of the Fermi level the density of states, per eV and atom and averaged over about 0.1 eV, is highest (0.96) at −1.30 eV. Within 1.5 eV of the Fermi level it is lowest (0.13) at +1.10 eV."]}, "run_times": {"this_property": ["Our DFT code, r²SCAN+rVV10 single point with density of states, 2 runs (10 atoms, 192 k-points, 1,176-point k-mesh for the density of states): 46 to 60 s each on 16 vCPUs (AMD EPYC).", "Of these, the runs added for the analysis of the shells (methods run: r²SCAN+rVV10) used 16 vCPU-minutes.", "Of these, the runs added for the analysis of the Fermi level (methods run: r²SCAN+rVV10) used 12 vCPU-minutes.", "A calculation may also rest on runs that weren't added for it."]}}